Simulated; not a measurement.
{"formula": "TmCuS2", "space_group": "Pnma", "property": "band gap", "method": {"name": "HSE06, without phonons or spin–orbit coupling", "program": "our DFT code", "known_error": "In our tests on 80 compounds of Cu or Ag, HSE06 missed the measured gap by 0.35 eV on average, and was usually too narrow."}, "notes": ["HSE06's band edges were sought on its k-mesh, at points where the ground state's bands lie at or near their edges, and where its own levels pointed to a narrower gap. So a place that symmetry doesn't fix is usually taken from those bands, and is only rough.", "Real 4f levels can lie within the gap, and absorb light below it.", "Coordinates of k are in the reciprocal axes of the conventional cell.", "The remaining notes are on the crystal's structure and ground state.", "Tm is calculated as trivalent, with its 4f electrons held in the core, so their moment and levels are left out. Its PAW file is pslibrary's, regenerated with an added f projector that was set by agreement with VASP.", "Tm's empty 4f level may really lie below the conduction band, and narrow the gap."], "values": {"band_gap_eV": 2.69, "gap_type": "indirect", "valence_top_at": "Γ", "conduction_bottom_at": "near k = (0, 0, 0.3)", "least_direct_gap_eV": 2.76, "least_direct_gap_at": "Γ"}, "structure": {"cell": {"a": 13.21, "b": 3.896, "c": 6.201}, "sites": [["Tm", "4c", 0.1342, 0.25, 0.0001], ["Cu", "4c", 0.455, 0.25, 0.8798], ["S", "4c", 0.2948, 0.25, 0.7391], ["S", "4c", 0.4602, 0.25, 0.2575]], "relaxed_in": "r²SCAN", "starting_structure": "a calculated one from the Materials Project"}, "ground_state": {"method": "r²SCAN", "program": "our DFT code", "energy_above_hull_meV_per_atom": 0, "band_gap_eV": 1.94, "magnetic_order_without_4f_moments": "none"}, "notes_on_the_results": {"notes": ["The remaining notes are on the crystal's structure and ground state.", "The crystal's relaxation began in space group P2_12_12_1 with 16 atoms in the primitive cell, and ended within 0.03 Å of the higher symmetry of space group Pnma."]}, "run_times": {"this_property": ["Our DFT code, HSE06 single point with band energies (16 atoms, 30 k-points, bands at 6 k-points): 3.3 min on 16 vCPUs (AMD EPYC)."]}}